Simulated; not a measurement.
{"formula": "Ho2ZnS4", "space_group": "Pnma", "property": "Bader charges", "method": {"name": "r²SCAN, with Bader's analysis of the density", "program": "our DFT code", "known_error": "In our tests on ten compounds of lanthanides with 4f in the core, our DFT code's charge on the lanthanide was 0.03 to 0.08 e higher than VASP's, and no other element's differed by more."}, "notes": ["A Bader charge is not an oxidation state: in a salt it's usually smaller, and in an alloy it also counts how the atoms share the space.", "Our own script averages the atoms' charges, and gives any maximum of the density on a bond between two like atoms of a non-metal or metalloid to those atoms.", "The remaining notes are on the crystal's structure and ground state.", "Ho is calculated as trivalent, with its 4f electrons held in the core, so their moment and levels are left out. Its PAW file is pslibrary's, regenerated with an added f projector that was set by agreement with VASP.", "The gap in r²SCAN is usually too narrow, but the 4f levels that are left out, above all Pr's and Tb's, can really lie inside a wide gap, and make the real one narrower still."], "caution": "The crystal's structure or ground state is in some doubt; see the notes after the results.", "values": {"mean_charges_e": {"Ho": 2.01, "Zn": 0.95, "S": -1.24}, "mean_basin_volumes_Å3": {"Ho": 15.4, "Zn": 13.3, "S": 30.3}}, "structure": {"cell": {"a": 13.429, "b": 7.833, "c": 6.285}, "sites": [["Ho", "4a", 0, 0, 0], ["Ho", "4c", 0.2339, 0.25, 0.4948], ["Zn", "4c", 0.4082, 0.25, 0.9113], ["S", "4c", 0.0696, 0.25, 0.7427], ["S", "4c", 0.4098, 0.25, 0.2741], ["S", "8d", 0.1681, 0.5143, 0.2448]], "relaxed_in": "r²SCAN", "starting_structure": "a calculated one from the Materials Project"}, "ground_state": {"method": "r²SCAN", "program": "our DFT code", "energy_above_hull_meV_per_atom": 16, "magnetic_order_without_4f_moments": "none"}, "notes_on_the_results": {"notes": ["The remaining notes are on the crystal's structure and ground state.", "Learned potentials relaxed some other structures of this formula and put them higher, and DFT didn't calculate them, so one may still be lower."]}, "run_times": {"this_property": ["Our DFT code, r²SCAN single point with Bader charges (28 atoms, 72 k-points): 21 s on 16 vCPUs (AMD EPYC)."]}}